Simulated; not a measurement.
{"material": "NbRh on InGaAs₂(110)", "family": "metallic compounds on III–V and II–VI semiconductors", "design": {"semiconductor": "InGaAs2", "face": "(110)", "contact": "NbRh"}, "name": "NbRh on InGaAs₂(110)", "semiconductor": "InGaAs2", "semiconductor_face": "(110)", "contact": "NbRh", "contact_structure": "relaxed from COD 2310202", "contact_space_group": "P4/mmm", "spin": "none, so any magnetic order is left out", "terminating_element": null, "segregated_element": null, "method": "Periodic cells of alternating semiconductor and contact, each with two interfaces and its own orientation of the contact, which takes the strain. The learned potential PET-MAD chose each cell's endings and arrangement. Our DFT code then relaxed all but the semiconductor's middle in r²SCAN (PAW, 480 eV). A barrier joins r²SCAN's Fermi level to the bulk's HSE06 band edges through the electrostatic potential in that middle, with spin–orbit coupling in the valence edge. It and the interface energy are means of the cell's two interfaces. The interface energy is against the bulk semiconductor and the strained contact, whose strain energy is the learned potential's, at the chemical potentials given, which are in the middle of any range that is left free, and against the pure element for any added atoms. That with no reservoir has each cell at the potentials that favour it least, of those that the two crystals allow with the difference between the two mixed elements held as given. A relaxation has settled once its forces are under 0.12 eV/Å and the next step promises under 0.03 eV, or once they are under 0.35 eV/Å and two steps have gained under 0.03 eV.", "check_against_measurements": {"summary": "This method failed its comparison with measurements on such contacts. Against 47 published barriers of cleanly laid contacts on III–V crystals, nearly all pure metals and two on an antimony-covered face, it was 0.30 eV off (root mean square), and 0.19 eV too low on average. The difference between two contacts on one crystal was 0.22 eV off, which is worse than the 0.17 eV of predicting none, though the difference between two semiconductors under one metal did beat that. These compounds, the ordered alloys and interface energies are unchecked. So these values are this method's, and aren't known to be a real contact's.", "properties": {}}, "notes": ["arsenic's chemical potential is against its layers as r²SCAN relaxed them, which lie much further apart than in grey arsenic", "every interface is clean and at 0 K; the search lets the outer 3 to 4 Å of each crystal mix, which for a reactive metal can take up most or all of the contact, as that may be only 11 Å thick", "the search is short and can miss the lowest arrangement, and the barriers have no image lowering or band bending", "the k-mesh is shifted to leave out the zone's centre, so states at a band's very edge aren't sampled; a negative barrier means that the Fermi level lies in the band, and its size is rough", "VASP supplied the band edges' small steps from the k-mesh to the true extrema, and the spin–orbit shift", "the two mixed elements' chemical potentials differ as the energies of formation of InAs and GaAs do, or as nearly as the contact allows", "InGaAs₂ is an ordered crystal, which stands for the alloy with equal parts"], "caution": "Some of these results are doubtful; see the notes after them.", "electron_barrier_eV": -0.06, "hole_barrier_eV": 0.58, "hse06_band_gap_eV": 0.52, "interface_energy_J_per_m2": 0.53, "interface_energy_with_no_reservoir_J_per_m2": 1.03, "values_are": "means over the cells", "cells_without_a_result": 0, "barrier_standard_error_eV": 0.07, "barrier_standard_error_is": "from the 0.14 eV by which such a contact's cells usually scatter", "chemical_potentials_against_the_elements_eV": {"In": -0.36, "Ga": -0.49, "As": -0.36, "Nb": -0.45, "Rh": -0.45}, "cells": [{"contact_face": "(001)", "contact_strains_percent": [3.1, -2.0], "area_angstrom2": 98.4, "formula": "As56Ga31In29Nb36Rh48", "electron_barrier_eV": 0.01, "hole_barrier_eV": 0.51, "interface_energy_J_per_m2": 0.47, "rough_electron_barriers_at_the_semiconductors_upper_and_lower_faces_from_the_field_in_its_middle_eV": [-0.06, 0.07], "k_mesh": [4, 2, 1], "largest_force_eV_per_angstrom": 0.118, "relaxation_settled": true, "thickest_mixed_layer_angstrom": 0.0, "contact_atoms": 84, "contact_atoms_over_3.6_angstrom_from_the_semiconductors": 47, "structure_from_the_learned_potential": {"lattice_angstrom": [[8.308, 0.0, 0.0], [0.0, 11.84, 0.0], [-2.092, -5.29, 42.491]], "species": ["Nb", "Nb", "Nb", "Nb", "Nb", "Nb", "Nb", "Nb", "Nb", "Nb", "Nb", "Nb", "Rh", "Rh", "Rh", "Rh", "Rh", "Rh", "Rh", "Rh", "Rh", "Rh", "Rh", "Rh", "As", "As", "Ga", "As", "As", "In", "In", "In", "In", "In", "Ga", "Ga", "As", "As", "As", "Ga", "Ga", "As", "As", "As", "As", "As", "In", "In", "In", "In", "Ga", "Ga", "Ga", "Ga", "As", "As", "As", "As", "As", "In", "As", "In", "As", "In", "As", "In", "Ga", "As", "Ga", "As", "Ga", "As", "Ga", "As", "As", "In", "As", "In", "As", "In", "As", "In", "Ga", "As", "Ga", "As", "Ga", "As", "Ga", "As", "As", "In", "As", "In", "As", "In", "As", "In", "Ga", "As", "Ga", "As", "Ga", "As", "Ga", "As", "As", "As", "As", "As", "In", "In", "In", "In", "Ga", "Ga", "As", "As", "Ga", "Ga", "As", "As", "In", "In", "As", "As", "As", "As", "In", "In", "Ga", "Ga", "As", "As", "Ga", "Ga", "As", "As", "Ga", "Ga", "Rh", "Rh", "Rh", "Rh", "Rh", "Rh", "Rh", "Rh", "Rh", "Rh", "Rh", "Rh", "Nb", "Nb", "Nb", "Nb", "Nb", "Nb", "Nb", "Nb", "Nb", "Nb", "Nb", "Nb", "Rh", "Rh", "Rh", "Rh", "Rh", "Rh", "Rh", "Rh", "Rh", "Rh", "Rh", "Rh", "Nb", "Nb", "Nb", "Nb", "Nb", "Nb", "Nb", "Nb", "Nb", "Nb", "Nb", "Nb", "Rh", "Rh", "Rh", "Rh", "Rh", "Rh", "Rh", "Rh", "Rh", "Rh", "Rh", "Rh"], "cartesian_positions_angstrom": [[2.08, 5.451, -17.653], [6.238, 5.446, -17.647], [8.313, 7.679, -17.61], [4.163, 7.672, -17.607], [8.311, 3.053, -17.488], [4.162, 3.053, -17.485], [8.309, 11.208, -17.386], [4.155, 11.213, -17.379], [2.077, 1.098, -17.334], [6.235, 9.475, -17.374], [6.236, 1.093, -17.332], [2.081, 9.475, -17.374], [8.31, 5.373, -16.149], [4.164, 5.373, -16.151], [2.082, 3.441, -15.845], [6.238, 3.415, -15.795], [2.083, 7.274, -15.719], [6.238, 7.281, -15.716], [8.29, 1.393, -15.359], [4.181, 1.396, -15.356], [8.314, 9.262, -15.328], [4.16, 9.261, -15.326], [2.082, 11.239, -15.184], [6.237, 11.237, -15.152], [0.008, 6.961, -14.376], [4.156, 6.959, -14.377], [6.236, 1.717, -13.906], [0.015, 11.261, -13.778], [4.148, 11.261, -13.779], [8.218, 3.951, -13.828], [4.251, 3.95, -13.83], [2.079, 1.848, -13.69], [2.08, 8.995, -13.5], [6.235, 8.993, -13.497], [8.312, 5.884, -11.705], [4.167, 5.882, -11.706], [2.086, 7.324, -11.47], [6.24, 7.331, -11.466], [6.239, 1.397, -11.445], [8.281, 11.854, -11.236], [4.193, 11.854, -11.236], [2.085, 1.302, -11.189], [8.309, 4.665, -9.436], [4.165, 4.665, -9.436], [4.176, 10.402, -9.279], [8.296, 10.402, -9.279], [6.236, 3.079, -9.379], [2.081, 8.826, -9.325], [6.235, 8.798, -9.304], [2.082, 3.113, -9.283], [0.002, 5.895, -7.281], [4.157, 5.896, -7.281], [4.162, 11.863, -7.255], [8.304, 11.863, -7.254], [6.234, 1.402, -7.325], [2.08, 1.387, -7.289], [2.08, 7.257, -7.25], [6.234, 7.245, -7.232], [0.0, 10.478, -5.193], [6.231, 8.88, -5.193], [0.0, 4.557, -5.193], [6.231, 2.96, -5.193], [4.154, 10.478, -5.193], [2.077, 8.88, -5.193], [4.154, 4.557, -5.193], [2.077, 2.96, -5.193], [0.0, 0.0, -3.116], [6.231, 7.283, -3.116], [0.0, 5.92, -3.116], [6.231, 1.363, -3.116], [4.154, 0.0, -3.116], [2.077, 7.283, -3.116], [4.154, 5.92, -3.116], [2.077, 1.363, -3.116], [0.0, 10.478, -1.038], [6.231, 8.88, -1.038], [0.0, 4.557, -1.038], [6.231, 2.96, -1.038], [4.154, 10.478, -1.038], [2.077, 8.88, -1.038], [4.154, 4.557, -1.038], [2.077, 2.96, -1.038], [0.0, 0.0, 1.038], [6.231, 7.283, 1.038], [0.0, 5.92, 1.038], [6.231, 1.363, 1.038], [4.154, 0.0, 1.038], [2.077, 7.283, 1.038], [4.154, 5.92, 1.038], [2.077, 1.363, 1.038], [0.0, 10.478, 3.116], [6.231, 8.88, 3.116], [0.0, 4.557, 3.116], [6.231, 2.96, 3.116], [4.154, 10.478, 3.116], [2.077, 8.88, 3.116], [4.154, 4.557, 3.116], [2.077, 2.96, 3.116], [0.0, 0.0, 5.193], [6.231, 7.283, 5.193], [0.0, 5.92, 5.193], [6.231, 1.363, 5.193], [4.154, 0.0, 5.193], [2.077, 7.283, 5.193], [4.154, 5.92, 5.193], [2.077, 1.363, 5.193], [4.151, 10.406, 7.224], [0.001, 10.406, 7.223], [8.296, 4.61, 7.311], [4.161, 4.61, 7.311], [2.074, 3.031, 7.213], [6.228, 2.994, 7.243], [6.229, 8.834, 7.299], [2.075, 8.823, 7.316], [0.02, 11.78, 9.249], [4.128, 11.78, 9.25], [2.075, 1.275, 9.154], [6.229, 1.241, 9.2], [0.012, 5.981, 9.407], [4.13, 5.98, 9.408], [6.226, 7.33, 9.489], [2.072, 7.346, 9.526], [6.234, 2.886, 11.16], [2.08, 2.843, 11.161], [0.02, 4.416, 11.334], [4.144, 4.417, 11.336], [0.054, 10.606, 11.391], [4.092, 10.605, 11.393], [6.226, 9.007, 11.514], [2.071, 8.878, 11.721], [0.072, 11.587, 13.705], [4.07, 11.587, 13.706], [6.222, 2.034, 13.704], [2.067, 2.023, 13.744], [0.094, 4.378, 13.803], [4.044, 4.38, 13.805], [0.53, 7.964, 14.058], [3.619, 7.962, 14.064], [6.225, 6.225, 14.072], [6.226, 9.648, 14.071], [4.163, 2.047, 15.076], [8.284, 2.046, 15.078], [6.224, 11.907, 15.163], [6.223, 4.007, 15.228], [2.07, 11.914, 15.253], [2.068, 3.992, 15.312], [0.007, 9.882, 15.548], [4.134, 9.884, 15.551], [0.016, 6.053, 15.612], [4.126, 6.049, 15.618], [6.222, 7.948, 15.852], [2.07, 7.971, 15.969], [4.166, 12.132, 17.262], [8.278, 12.131, 17.263], [4.161, 3.768, 17.285], [8.279, 3.769, 17.286], [2.064, 2.022, 17.28], [6.22, 2.03, 17.298], [6.224, 10.26, 17.35], [2.07, 10.239, 17.369], [6.224, 5.681, 17.4], [2.067, 5.722, 17.385], [8.215, 8.022, 17.509], [4.229, 8.021, 17.512], [6.224, 3.968, 19.361], [2.069, 3.967, 19.312], [8.302, 5.956, 19.172], [6.224, 7.989, 19.18], [4.146, 5.955, 19.169], [2.07, 7.986, 19.051], [8.301, 10.011, 19.2], [6.224, 11.94, 19.317], [4.148, 10.012, 19.199], [2.069, 11.947, 19.296], [8.299, 2.025, 19.373], [4.148, 2.025, 19.37], [6.219, 6.123, 21.121], [2.067, 6.14, 21.092], [8.316, 8.026, 21.143], [6.218, 9.91, 21.224], [4.122, 8.026, 21.141], [2.065, 9.897, 21.201], [8.31, 11.789, 21.267], [6.22, 1.923, 21.219], [4.129, 11.79, 21.266], [2.069, 1.925, 21.213], [8.325, 4.079, 21.152], [4.116, 4.079, 21.151], [6.223, 4.085, 22.953], [2.069, 4.092, 22.976], [8.301, 5.995, 23.041], [6.221, 7.888, 23.117], [4.142, 5.994, 23.04], [2.068, 7.887, 23.124], [8.302, 9.848, 23.263], [6.222, 11.876, 23.241], [4.143, 9.848, 23.265], [2.07, 11.871, 23.25], [8.301, 2.115, 23.06], [4.148, 2.113, 23.064]]}, "structure_relaxed_in_r2scan": {"lattice_angstrom": [[8.308, 0.0, 0.0], [0.0, 11.84, 0.0], [-2.09, -5.25, 42.508]], "species": ["Nb", "Nb", "Nb", "Nb", "Nb", "Nb", "Nb", "Nb", "Nb", "Nb", "Nb", "Nb", "Rh", "Rh", "Rh", "Rh", "Rh", "Rh", "Rh", "Rh", "Rh", "Rh", "Rh", "Rh", "As", "As", "Ga", "As", "As", "In", "In", "In", "In", "In", "Ga", "Ga", "As", "As", "As", "Ga", "Ga", "As", "As", "As", "As", "As", "In", "In", "In", "In", "Ga", "Ga", "Ga", "Ga", "As", "As", "As", "As", "As", "In", "As", "In", "As", "In", "As", "In", "Ga", "As", "Ga", "As", "Ga", "As", "Ga", "As", "As", "In", "As", "In", "As", "In", "As", "In", "Ga", "As", "Ga", "As", "Ga", "As", "Ga", "As", "As", "In", "As", "In", "As", "In", "As", "In", "Ga", "As", "Ga", "As", "Ga", "As", "Ga", "As", "As", "As", "As", "As", "In", "In", "In", "In", "Ga", "Ga", "As", "As", "Ga", "Ga", "As", "As", "In", "In", "As", "As", "As", "As", "In", "In", "Ga", "Ga", "As", "As", "Ga", "Ga", "As", "As", "Ga", "Ga", "Rh", "Rh", "Rh", "Rh", "Rh", "Rh", "Rh", "Rh", "Rh", "Rh", "Rh", "Rh", "Nb", "Nb", "Nb", "Nb", "Nb", "Nb", "Nb", "Nb", "Nb", "Nb", "Nb", "Nb", "Rh", "Rh", "Rh", "Rh", "Rh", "Rh", "Rh", "Rh", "Rh", "Rh", "Rh", "Rh", "Nb", "Nb", "Nb", "Nb", "Nb", "Nb", "Nb", "Nb", "Nb", "Nb", "Nb", "Nb", "Rh", "Rh", "Rh", "Rh", "Rh", "Rh", "Rh", "Rh", "Rh", "Rh", "Rh", "Rh"], "cartesian_positions_angstrom": [[2.077, 5.387, -17.674], [6.24, 5.377, -17.667], [8.311, 7.648, -17.6], [4.158, 7.642, -17.597], [8.314, 3.051, -17.529], [4.157, 3.056, -17.532], [8.312, 11.232, -17.388], [4.157, 11.238, -17.384], [2.078, 1.14, -17.348], [6.236, 9.489, -17.352], [6.236, 1.137, -17.344], [2.08, 9.487, -17.348], [8.309, 5.358, -16.155], [4.162, 5.359, -16.16], [2.083, 3.433, -15.841], [6.234, 3.412, -15.788], [2.082, 7.255, -15.727], [6.234, 7.263, -15.728], [8.29, 1.402, -15.384], [4.18, 1.404, -15.382], [8.312, 9.269, -15.351], [4.157, 9.272, -15.355], [2.079, 11.247, -15.211], [6.235, 11.244, -15.169], [0.006, 6.95, -14.379], [4.156, 6.946, -14.378], [6.235, 1.725, -13.91], [0.012, 11.262, -13.773], [4.15, 11.262, -13.773], [8.215, 3.99, -13.833], [4.253, 3.99, -13.835], [2.08, 1.856, -13.697], [2.082, 8.975, -13.533], [6.233, 8.972, -13.529], [8.306, 5.87, -11.692], [4.167, 5.869, -11.694], [2.083, 7.323, -11.46], [6.236, 7.333, -11.452], [6.237, 1.392, -11.452], [8.278, 11.844, -11.258], [4.195, 11.844, -11.26], [2.081, 1.282, -11.196], [8.305, 4.663, -9.414], [4.166, 4.662, -9.414], [4.175, 10.406, -9.28], [8.296, 10.405, -9.28], [6.236, 3.066, -9.384], [2.081, 8.833, -9.33], [6.235, 8.806, -9.304], [2.081, 3.102, -9.301], [0.003, 5.904, -7.274], [4.156, 5.904, -7.275], [4.161, 11.861, -7.262], [8.306, 11.862, -7.262], [6.234, 1.401, -7.322], [2.08, 1.39, -7.291], [2.08, 7.262, -7.246], [6.234, 7.248, -7.227], [0.0, 10.478, -5.193], [6.231, 8.88, -5.193], [0.0, 4.557, -5.193], [6.231, 2.96, -5.193], [4.154, 10.478, -5.193], [2.077, 8.88, -5.193], [4.154, 4.557, -5.193], [2.077, 2.96, -5.193], [0.0, 0.0, -3.116], [6.231, 7.283, -3.116], [0.0, 5.92, -3.116], [6.231, 1.363, -3.116], [4.154, 0.0, -3.116], [2.077, 7.283, -3.116], [4.154, 5.92, -3.116], [2.077, 1.363, -3.116], [0.0, 10.478, -1.038], [6.231, 8.88, -1.038], [0.0, 4.557, -1.038], [6.231, 2.96, -1.038], [4.154, 10.478, -1.038], [2.077, 8.88, -1.038], [4.154, 4.557, -1.038], [2.077, 2.96, -1.038], [0.0, 0.0, 1.038], [6.231, 7.283, 1.038], [0.0, 5.92, 1.038], [6.231, 1.363, 1.038], [4.154, 0.0, 1.038], [2.077, 7.283, 1.038], [4.154, 5.92, 1.038], [2.077, 1.363, 1.038], [0.0, 10.478, 3.116], [6.231, 8.88, 3.116], [0.0, 4.557, 3.116], [6.231, 2.96, 3.116], [4.154, 10.478, 3.116], [2.077, 8.88, 3.116], [4.154, 4.557, 3.116], [2.077, 2.96, 3.116], [0.0, 0.0, 5.193], [6.231, 7.283, 5.193], [0.0, 5.92, 5.193], [6.231, 1.363, 5.193], [4.154, 0.0, 5.193], [2.077, 7.283, 5.193], [4.154, 5.92, 5.193], [2.077, 1.363, 5.193], [4.151, 10.406, 7.219], [-0.0, 10.406, 7.219], [8.293, 4.622, 7.304], [4.165, 4.622, 7.304], [2.075, 3.05, 7.205], [6.229, 2.999, 7.248], [6.23, 8.826, 7.308], [2.075, 8.821, 7.322], [0.025, 11.799, 9.235], [4.122, 11.799, 9.235], [2.074, 1.294, 9.123], [6.228, 1.248, 9.195], [0.012, 5.98, 9.413], [4.135, 5.98, 9.413], [6.227, 7.337, 9.497], [2.073, 7.347, 9.523], [6.228, 2.859, 11.186], [2.074, 2.824, 11.161], [0.011, 4.406, 11.334], [4.137, 4.406, 11.335], [0.061, 10.661, 11.392], [4.084, 10.661, 11.392], [6.226, 9.071, 11.491], [2.072, 8.918, 11.698], [0.083, 11.576, 13.745], [4.059, 11.576, 13.745], [6.225, 2.002, 13.712], [2.071, 1.994, 13.71], [0.122, 4.379, 13.809], [4.019, 4.38, 13.81], [0.542, 7.963, 14.043], [3.601, 7.962, 14.043], [6.223, 6.197, 14.112], [6.225, 9.598, 14.062], [4.15, 2.033, 15.092], [8.298, 2.032, 15.093], [6.225, 11.873, 15.185], [6.224, 3.993, 15.247], [2.07, 11.902, 15.294], [2.07, 3.977, 15.34], [-0.0, 9.841, 15.556], [4.141, 9.841, 15.557], [0.006, 6.068, 15.582], [4.134, 6.068, 15.585], [6.224, 7.931, 15.871], [2.07, 7.958, 15.942], [4.182, 12.063, 17.26], [8.265, 12.063, 17.261], [4.174, 3.815, 17.236], [8.272, 3.815, 17.237], [2.068, 2.016, 17.241], [6.224, 2.014, 17.26], [6.225, 10.189, 17.382], [2.07, 10.196, 17.395], [6.226, 5.714, 17.428], [2.068, 5.743, 17.395], [8.217, 7.992, 17.563], [4.233, 7.994, 17.563], [6.224, 3.944, 19.285], [2.07, 3.944, 19.242], [8.303, 5.937, 19.197], [6.224, 7.962, 19.251], [4.144, 5.938, 19.191], [2.07, 7.96, 19.101], [8.295, 9.984, 19.247], [6.224, 11.953, 19.287], [4.153, 9.985, 19.247], [2.07, 11.963, 19.261], [8.309, 2.029, 19.267], [4.139, 2.029, 19.264], [6.218, 6.028, 21.13], [2.071, 6.035, 21.104], [8.328, 7.974, 21.18], [6.223, 9.96, 21.236], [4.118, 7.976, 21.177], [2.07, 9.952, 21.21], [8.322, 11.904, 21.226], [6.219, 1.975, 21.239], [4.125, 11.902, 21.229], [2.071, 1.996, 21.244], [8.312, 4.013, 21.151], [4.131, 4.011, 21.151], [6.222, 4.109, 23.044], [2.068, 4.118, 23.06], [8.304, 5.999, 23.08], [6.221, 7.908, 23.112], [4.14, 5.999, 23.078], [2.07, 7.903, 23.119], [8.301, 9.886, 23.217], [6.221, 11.92, 23.225], [4.143, 9.883, 23.222], [2.069, 11.922, 23.233], [8.3, 2.138, 23.164], [4.144, 2.133, 23.173]]}}, {"contact_face": "(001)", "contact_strains_percent": [3.9, -2.8], "area_angstrom2": 49.2, "formula": "As26Ga17In13Nb18Rh24", "electron_barrier_eV": -0.12, "hole_barrier_eV": 0.64, "interface_energy_J_per_m2": 0.5, "k_mesh": [4, 4, 1], "largest_force_eV_per_angstrom": 0.065, "relaxation_settled": true, "thickest_mixed_layer_angstrom": 0.0, "contact_atoms": 42, "contact_atoms_over_3.6_angstrom_from_the_semiconductors": 19, "structure_from_the_learned_potential": {"lattice_angstrom": [[0.0, 5.92, 0.0], [-8.308, 0.0, 0.0], [-0.6, -0.144, 40.451]], "species": ["Nb", "Nb", "Nb", "Nb", "Nb", "Nb", "Rh", "Rh", "Rh", "Rh", "Rh", "Rh", "Ga", "Ga", "As", "As", "Ga", "Ga", "As", "As", "In", "In", "Ga", "Ga", "As", "As", "As", "In", "As", "In", "Ga", "As", "Ga", "As", "As", "In", "As", "In", "Ga", "As", "Ga", "As", "As", "In", "As", "In", "Ga", "As", "Ga", "As", "As", "As", "In", "In", "Ga", "Ga", "As", "As", "In", "As", "As", "In", "In", "Ga", "Ga", "As", "As", "Ga", "Rh", "Rh", "Rh", "Rh", "Rh", "Rh", "Nb", "Nb", "Nb", "Nb", "Nb", "Nb", "Rh", "Rh", "Rh", "Rh", "Rh", "Rh", "Nb", "Nb", "Nb", "Nb", "Nb", "Nb", "Rh", "Rh", "Rh", "Rh", "Rh", "Rh"], "cartesian_positions_angstrom": [[-5.66, 4.986, -15.366], [-2.848, 2.025, -15.342], [-5.693, 2.032, -15.337], [-2.851, 4.98, -15.327], [-0.131, 4.981, -15.302], [-0.141, 2.017, -15.287], [-4.276, 0.545, -13.466], [-4.269, 3.49, -13.435], [-7.058, 3.499, -13.372], [-7.058, 0.537, -13.343], [-1.509, 3.474, -13.261], [-1.517, 0.569, -13.215], [-5.625, 4.98, -11.883], [-2.947, 5.002, -11.795], [-0.065, 2.017, -11.792], [-2.974, 2.02, -11.816], [-5.635, 1.975, -11.791], [-0.094, 5.0, -11.684], [-4.182, 4.767, -9.481], [-8.286, 4.454, -9.267], [-6.155, 2.853, -9.373], [-2.174, 2.954, -9.308], [-8.299, 5.911, -7.272], [-4.149, 5.924, -7.259], [-2.078, 1.332, -7.271], [-6.218, 1.342, -7.255], [-4.154, 4.557, -5.193], [-6.231, 2.96, -5.193], [-8.308, 4.557, -5.193], [-2.077, 2.96, -5.193], [-4.154, 0.0, -3.116], [-6.231, 1.363, -3.116], [-8.308, 0.0, -3.116], [-2.077, 1.363, -3.116], [-4.154, 4.557, -1.038], [-6.231, 2.96, -1.038], [-8.308, 4.557, -1.038], [-2.077, 2.96, -1.038], [-4.154, 0.0, 1.038], [-6.231, 1.363, 1.038], [-8.308, 0.0, 1.038], [-2.077, 1.363, 1.038], [-4.154, 4.557, 3.116], [-6.231, 2.96, 3.116], [-8.308, 4.557, 3.116], [-2.077, 2.96, 3.116], [-4.154, 0.0, 5.193], [-6.231, 1.363, 5.193], [-8.308, 0.0, 5.193], [-2.077, 1.363, 5.193], [-8.305, 4.554, 7.284], [-4.164, 4.554, 7.283], [-6.235, 2.956, 7.246], [-2.082, 2.98, 7.254], [-4.144, 5.932, 9.354], [-0.023, 5.93, 9.356], [-2.082, 1.34, 9.322], [-6.237, 1.355, 9.325], [-6.238, 3.084, 11.285], [-4.078, 4.568, 11.44], [-0.085, 4.576, 11.448], [-2.081, 2.805, 11.458], [-6.25, 1.706, 13.625], [-3.552, 4.893, 13.889], [-0.638, 4.894, 13.895], [-3.509, 1.922, 13.956], [-0.682, 1.924, 13.962], [-6.249, 4.812, 14.225], [-2.096, 0.446, 15.351], [-2.094, 3.368, 15.434], [-4.837, 3.335, 15.599], [-7.657, 3.338, 15.605], [-4.84, 0.423, 15.63], [-7.657, 0.423, 15.635], [-0.738, 4.841, 17.486], [-3.456, 4.841, 17.486], [-3.444, 1.885, 17.505], [-0.748, 1.884, 17.506], [-6.247, 1.909, 17.514], [-6.249, 4.855, 17.539], [-7.638, 0.408, 19.398], [-4.862, 0.408, 19.399], [-2.097, 0.4, 19.409], [-7.638, 3.367, 19.402], [-4.862, 3.367, 19.403], [-2.097, 3.369, 19.412], [-6.253, 4.845, 21.315], [-3.488, 4.845, 21.317], [-0.712, 4.844, 21.313], [-6.254, 1.883, 21.315], [-3.486, 1.883, 21.317], [-0.714, 1.882, 21.313], [-7.645, 0.405, 23.228], [-4.867, 0.408, 23.236], [-2.095, 0.399, 23.225], [-7.645, 3.359, 23.227], [-4.867, 3.361, 23.234], [-2.095, 3.362, 23.223]]}, "structure_relaxed_in_r2scan": {"lattice_angstrom": [[0.0, 5.92, 0.0], [-8.308, 0.0, 0.0], [-0.571, -0.133, 40.457]], "species": ["Nb", "Nb", "Nb", "Nb", "Nb", "Nb", "Rh", "Rh", "Rh", "Rh", "Rh", "Rh", "Ga", "Ga", "As", "As", "Ga", "Ga", "As", "As", "In", "In", "Ga", "Ga", "As", "As", "As", "In", "As", "In", "Ga", "As", "Ga", "As", "As", "In", "As", "In", "Ga", "As", "Ga", "As", "As", "In", "As", "In", "Ga", "As", "Ga", "As", "As", "As", "In", "In", "Ga", "Ga", "As", "As", "In", "As", "As", "In", "In", "Ga", "Ga", "As", "As", "Ga", "Rh", "Rh", "Rh", "Rh", "Rh", "Rh", "Nb", "Nb", "Nb", "Nb", "Nb", "Nb", "Rh", "Rh", "Rh", "Rh", "Rh", "Rh", "Nb", "Nb", "Nb", "Nb", "Nb", "Nb", "Rh", "Rh", "Rh", "Rh", "Rh", "Rh"], "cartesian_positions_angstrom": [[-5.68, 4.988, -15.362], [-2.895, 2.027, -15.374], [-5.709, 2.031, -15.352], [-2.917, 4.984, -15.342], [-0.151, 4.983, -15.294], [-0.16, 2.021, -15.298], [-4.299, 0.581, -13.466], [-4.289, 3.48, -13.432], [-7.091, 3.481, -13.363], [-7.094, 0.56, -13.343], [-1.544, 3.454, -13.266], [-1.551, 0.593, -13.237], [-5.662, 4.99, -11.972], [-2.975, 5.011, -11.85], [-0.102, 1.999, -11.782], [-2.998, 2.027, -11.801], [-5.667, 1.989, -11.78], [-0.128, 4.996, -11.738], [-4.153, 4.78, -9.496], [-8.276, 4.465, -9.288], [-6.121, 2.842, -9.367], [-2.161, 2.96, -9.289], [-8.283, 5.909, -7.289], [-4.121, 5.922, -7.268], [-2.058, 1.338, -7.261], [-6.201, 1.339, -7.24], [-4.154, 4.557, -5.193], [-6.231, 2.96, -5.193], [-8.308, 4.557, -5.193], [-2.077, 2.96, -5.193], [-4.154, 0.0, -3.116], [-6.231, 1.363, -3.116], [-8.308, 0.0, -3.116], [-2.077, 1.363, -3.116], [-4.154, 4.557, -1.038], [-6.231, 2.96, -1.038], [-8.308, 4.557, -1.038], [-2.077, 2.96, -1.038], [-4.154, 0.0, 1.038], [-6.231, 1.363, 1.038], [-8.308, 0.0, 1.038], [-2.077, 1.363, 1.038], [-4.154, 4.557, 3.116], [-6.231, 2.96, 3.116], [-8.308, 4.557, 3.116], [-2.077, 2.96, 3.116], [-4.154, 0.0, 5.193], [-6.231, 1.363, 5.193], [-8.308, 0.0, 5.193], [-2.077, 1.363, 5.193], [-8.305, 4.562, 7.282], [-4.163, 4.563, 7.283], [-6.234, 2.957, 7.251], [-2.08, 2.987, 7.256], [-4.13, 5.933, 9.366], [-0.035, 5.933, 9.363], [-2.082, 1.36, 9.319], [-6.237, 1.343, 9.302], [-6.238, 3.056, 11.269], [-4.088, 4.606, 11.469], [-0.075, 4.614, 11.471], [-2.078, 2.857, 11.436], [-6.252, 1.744, 13.633], [-3.55, 4.89, 13.967], [-0.641, 4.891, 13.968], [-3.501, 1.907, 13.952], [-0.694, 1.909, 13.949], [-6.252, 4.828, 14.292], [-2.095, 0.47, 15.388], [-2.096, 3.345, 15.447], [-4.835, 3.325, 15.596], [-7.668, 3.323, 15.598], [-4.843, 0.452, 15.632], [-7.659, 0.453, 15.636], [-0.709, 4.85, 17.495], [-3.48, 4.849, 17.484], [-3.456, 1.892, 17.528], [-0.734, 1.893, 17.542], [-6.257, 1.904, 17.549], [-6.256, 4.854, 17.549], [-7.642, 0.404, 19.423], [-4.865, 0.405, 19.404], [-2.098, 0.4, 19.386], [-7.643, 3.382, 19.422], [-4.865, 3.38, 19.403], [-2.098, 3.387, 19.397], [-6.258, 4.852, 21.323], [-3.48, 4.856, 21.313], [-0.718, 4.854, 21.333], [-6.258, 1.893, 21.324], [-3.475, 1.894, 21.311], [-0.724, 1.891, 21.33], [-7.646, 0.41, 23.248], [-4.87, 0.41, 23.219], [-2.099, 0.407, 23.248], [-7.646, 3.375, 23.247], [-4.869, 3.379, 23.222], [-2.098, 3.38, 23.243]]}}, {"contact_face": "(100)", "contact_strains_percent": [1.8, -2.1], "area_angstrom2": 98.4, "formula": "As52Ga24In28Nb36Rh47", "electron_barrier_eV": -0.12, "hole_barrier_eV": 0.64, "interface_energy_J_per_m2": 0.67, "k_mesh": [4, 2, 1], "largest_force_eV_per_angstrom": 0.083, "relaxation_settled": true, "thickest_mixed_layer_angstrom": 0.4, "contact_atoms": 83, "contact_atoms_over_3.6_angstrom_from_the_semiconductors": 49, "structure_from_the_learned_potential": {"lattice_angstrom": [[8.308, 0.0, 0.0], [0.0, 11.84, 0.0], [-2.176, -5.487, 39.973]], "species": ["Rh", "Rh", "Rh", "Rh", "Rh", "Rh", "Rh", "Rh", "Rh", "Nb", "Nb", "Nb", "Nb", "Nb", "Nb", "Nb", "Nb", "Nb", "Rh", "Rh", "Rh", "Rh", "Rh", "Rh", "Rh", "Rh", "Rh", "As", "Rh", "In", "As", "In", "In", "In", "As", "As", "Ga", "As", "As", "As", "Ga", "As", "Ga", "Ga", "As", "As", "As", "In", "As", "In", "In", "In", "Ga", "Ga", "Ga", "Ga", "As", "As", "As", "As", "As", "In", "As", "In", "As", "In", "As", "In", "Ga", "As", "Ga", "As", "Ga", "As", "Ga", "As", "As", "In", "As", "In", "As", "In", "As", "In", "Ga", "As", "Ga", "As", "Ga", "As", "Ga", "As", "As", "In", "As", "In", "As", "In", "As", "In", "Ga", "As", "Ga", "As", "Ga", "As", "Ga", "As", "As", "As", "As", "As", "In", "In", "In", "In", "Ga", "Ga", "Ga", "As", "As", "As", "As", "Ga", "As", "As", "Rh", "In", "In", "In", "As", "In", "As", "Rh", "Rh", "Rh", "Rh", "Rh", "Rh", "Rh", "Rh", "Rh", "Nb", "Nb", "Nb", "Nb", "Nb", "Nb", "Nb", "Nb", "Nb", "Rh", "Rh", "Rh", "Rh", "Rh", "Rh", "Rh", "Rh", "Rh", "Nb", "Nb", "Nb", "Nb", "Nb", "Nb", "Nb", "Nb", "Nb", "Rh", "Rh", "Rh", "Rh", "Rh", "Rh", "Rh", "Rh", "Rh", "Nb", "Nb", "Nb", "Nb", "Nb", "Nb", "Nb", "Nb", "Nb"], "cartesian_positions_angstrom": [[4.288, 11.34, -18.272], [7.939, 0.757, -18.263], [3.459, 2.141, -18.23], [6.994, 3.412, -18.246], [0.55, 9.987, -18.206], [1.519, 7.388, -18.124], [5.044, 8.652, -18.142], [5.889, 5.969, -18.101], [2.593, 4.782, -18.067], [0.128, 5.28, -16.997], [7.305, 7.927, -16.873], [1.14, 2.56, -16.89], [5.798, 1.584, -16.857], [6.579, 10.633, -16.853], [2.796, 9.291, -16.567], [2.029, 11.84, -16.646], [4.778, 4.108, -16.38], [3.671, 6.662, -16.281], [4.557, 11.475, -15.558], [3.404, 2.025, -15.466], [0.346, 9.787, -15.422], [5.152, 8.782, -15.352], [0.967, 7.078, -15.336], [7.929, 0.624, -15.397], [7.49, 3.453, -15.346], [6.412, 6.053, -15.278], [2.053, 4.524, -15.253], [4.217, 5.254, -14.067], [2.246, 11.463, -14.102], [5.776, 1.794, -13.978], [0.075, 5.25, -13.895], [1.248, 2.296, -13.841], [7.204, 8.237, -13.734], [2.477, 8.56, -13.732], [8.26, 11.07, -13.458], [4.457, 10.376, -13.437], [4.272, 5.996, -11.593], [2.177, 7.322, -11.455], [1.973, 1.328, -11.471], [6.386, 7.329, -11.431], [0.11, 5.924, -11.38], [6.079, 1.395, -11.396], [4.096, 11.772, -11.312], [8.155, 11.921, -11.114], [4.168, 4.636, -9.466], [0.052, 4.518, -9.366], [4.127, 10.443, -9.27], [2.15, 2.973, -9.39], [8.292, 10.423, -9.231], [6.203, 3.039, -9.349], [2.082, 8.849, -9.33], [6.209, 8.865, -9.316], [4.145, 5.909, -7.285], [8.306, 5.899, -7.269], [4.163, 11.86, -7.232], [0.011, 11.871, -7.223], [6.238, 1.389, -7.3], [2.1, 1.384, -7.294], [6.226, 7.257, -7.268], [2.064, 7.262, -7.266], [0.0, 10.478, -5.193], [6.231, 8.88, -5.193], [0.0, 4.557, -5.193], [6.231, 2.96, -5.193], [4.154, 10.478, -5.193], [2.077, 8.88, -5.193], [4.154, 4.557, -5.193], [2.077, 2.96, -5.193], [0.0, 0.0, -3.116], [6.231, 7.283, -3.116], [0.0, 5.92, -3.116], [6.231, 1.363, -3.116], [4.154, 0.0, -3.116], [2.077, 7.283, -3.116], [4.154, 5.92, -3.116], [2.077, 1.363, -3.116], [0.0, 10.478, -1.038], [6.231, 8.88, -1.038], [0.0, 4.557, -1.038], [6.231, 2.96, -1.038], [4.154, 10.478, -1.038], [2.077, 8.88, -1.038], [4.154, 4.557, -1.038], [2.077, 2.96, -1.038], [0.0, 0.0, 1.038], [6.231, 7.283, 1.038], [0.0, 5.92, 1.038], [6.231, 1.363, 1.038], [4.154, 0.0, 1.038], [2.077, 7.283, 1.038], [4.154, 5.92, 1.038], [2.077, 1.363, 1.038], [0.0, 10.478, 3.116], [6.231, 8.88, 3.116], [0.0, 4.557, 3.116], [6.231, 2.96, 3.116], [4.154, 10.478, 3.116], [2.077, 8.88, 3.116], [4.154, 4.557, 3.116], [2.077, 2.96, 3.116], [0.0, 0.0, 5.193], [6.231, 7.283, 5.193], [0.0, 5.92, 5.193], [6.231, 1.363, 5.193], [4.154, 0.0, 5.193], [2.077, 7.283, 5.193], [4.154, 5.92, 5.193], [2.077, 1.363, 5.193], [4.121, 10.387, 7.164], [8.254, 10.458, 7.242], [4.219, 4.515, 7.281], [0.041, 4.648, 7.373], [2.059, 3.033, 7.23], [2.019, 8.866, 7.261], [6.336, 2.983, 7.263], [6.242, 8.833, 7.284], [3.835, 11.93, 8.987], [8.121, 11.759, 9.315], [4.305, 5.932, 9.291], [1.794, 1.396, 9.273], [5.958, 1.326, 9.356], [2.271, 7.324, 9.363], [6.373, 7.324, 9.418], [0.154, 5.989, 9.516], [4.3, 11.156, 11.302], [0.654, 10.285, 11.288], [6.65, 11.667, 11.468], [6.747, 8.72, 11.612], [5.397, 2.428, 11.663], [3.126, 8.318, 11.642], [4.256, 5.281, 11.787], [1.657, 1.762, 11.852], [0.128, 5.136, 11.933], [6.242, 4.542, 13.144], [2.281, 6.077, 13.154], [3.363, 3.464, 13.225], [5.212, 7.112, 13.187], [3.933, 0.677, 13.247], [4.753, 9.86, 13.218], [0.97, 8.702, 13.226], [7.524, 1.981, 13.3], [0.296, 11.388, 13.381], [7.885, 6.556, 14.169], [0.701, 4.0, 14.22], [6.244, 11.81, 14.516], [7.037, 9.19, 14.549], [2.494, 10.646, 14.587], [1.686, 1.456, 14.674], [3.238, 8.04, 14.7], [5.345, 2.611, 14.773], [4.27, 5.364, 14.845], [6.795, 4.67, 15.957], [1.792, 5.867, 15.947], [5.779, 7.282, 16.014], [0.954, 8.525, 16.014], [4.837, 9.901, 16.036], [2.962, 3.309, 16.088], [7.632, 2.005, 16.074], [3.946, 0.677, 16.102], [0.166, 11.199, 16.102], [7.076, 9.313, 17.538], [3.398, 7.805, 17.434], [7.979, 6.628, 17.406], [6.202, 11.91, 17.53], [2.516, 10.422, 17.406], [5.298, 2.671, 17.622], [1.634, 1.202, 17.497], [4.343, 5.245, 17.569], [0.674, 3.846, 17.399], [1.107, 8.498, 18.871], [5.805, 7.212, 18.875], [1.904, 5.823, 18.835], [0.297, 11.174, 18.977], [4.787, 9.817, 18.889], [7.69, 1.981, 18.96], [3.826, 0.584, 18.976], [6.79, 4.615, 18.89], [2.86, 3.204, 18.954], [7.169, 9.228, 20.322], [3.474, 7.712, 20.164], [8.059, 6.616, 20.409], [6.218, 11.809, 20.255], [2.555, 10.372, 20.336], [5.274, 2.542, 20.32], [1.56, 1.274, 20.457], [4.364, 5.116, 20.24], [0.632, 3.973, 20.465]]}, "structure_relaxed_in_r2scan": {"lattice_angstrom": [[8.308, 0.0, 0.0], [0.0, 11.84, 0.0], [-2.211, -5.391, 39.961]], "species": ["Rh", "Rh", "Rh", "Rh", "Rh", "Rh", "Rh", "Rh", "Rh", "Nb", "Nb", "Nb", "Nb", "Nb", "Nb", "Nb", "Nb", "Nb", "Rh", "Rh", "Rh", "Rh", "Rh", "Rh", "Rh", "Rh", "Rh", "As", "Rh", "In", "As", "In", "In", "In", "As", "As", "Ga", "As", "As", "As", "Ga", "As", "Ga", "Ga", "As", "As", "As", "In", "As", "In", "In", "In", "Ga", "Ga", "Ga", "Ga", "As", "As", "As", "As", "As", "In", "As", "In", "As", "In", "As", "In", "Ga", "As", "Ga", "As", "Ga", "As", "Ga", "As", "As", "In", "As", "In", "As", "In", "As", "In", "Ga", "As", "Ga", "As", "Ga", "As", "Ga", "As", "As", "In", "As", "In", "As", "In", "As", "In", "Ga", "As", "Ga", "As", "Ga", "As", "Ga", "As", "As", "As", "As", "As", "In", "In", "In", "In", "Ga", "Ga", "Ga", "As", "As", "As", "As", "Ga", "As", "As", "Rh", "In", "In", "In", "As", "In", "As", "Rh", "Rh", "Rh", "Rh", "Rh", "Rh", "Rh", "Rh", "Rh", "Nb", "Nb", "Nb", "Nb", "Nb", "Nb", "Nb", "Nb", "Nb", "Rh", "Rh", "Rh", "Rh", "Rh", "Rh", "Rh", "Rh", "Rh", "Nb", "Nb", "Nb", "Nb", "Nb", "Nb", "Nb", "Nb", "Nb", "Rh", "Rh", "Rh", "Rh", "Rh", "Rh", "Rh", "Rh", "Rh", "Nb", "Nb", "Nb", "Nb", "Nb", "Nb", "Nb", "Nb", "Nb"], "cartesian_positions_angstrom": [[4.249, 11.286, -18.288], [7.98, 0.725, -18.253], [3.421, 2.086, -18.234], [7.007, 3.359, -18.245], [0.559, 9.953, -18.227], [1.508, 7.346, -18.182], [5.065, 8.608, -18.16], [5.926, 5.939, -18.121], [2.589, 4.744, -18.094], [0.113, 5.28, -17.008], [7.319, 7.986, -16.869], [1.108, 2.554, -16.888], [5.773, 1.459, -16.85], [6.57, 10.613, -16.849], [2.77, 9.246, -16.637], [2.034, 11.845, -16.628], [4.829, 4.066, -16.397], [3.658, 6.631, -16.307], [4.459, 11.396, -15.559], [3.432, 2.015, -15.477], [0.457, 9.841, -15.446], [5.037, 8.735, -15.358], [1.012, 7.105, -15.382], [7.956, 0.624, -15.397], [7.443, 3.449, -15.353], [6.398, 6.033, -15.304], [2.093, 4.527, -15.3], [4.247, 5.249, -14.056], [2.217, 11.528, -14.023], [5.787, 1.753, -13.971], [0.087, 5.272, -13.938], [1.258, 2.323, -13.854], [7.17, 8.266, -13.821], [2.44, 8.594, -13.72], [8.187, 11.049, -13.458], [4.431, 10.391, -13.394], [4.29, 6.011, -11.614], [2.179, 7.322, -11.439], [1.955, 1.35, -11.456], [6.406, 7.358, -11.469], [0.114, 5.912, -11.448], [6.062, 1.386, -11.38], [4.072, 11.772, -11.297], [8.161, 11.911, -11.127], [4.174, 4.664, -9.454], [0.046, 4.548, -9.379], [4.124, 10.444, -9.245], [2.149, 3.0, -9.395], [8.29, 10.434, -9.215], [6.204, 3.055, -9.364], [2.073, 8.856, -9.331], [6.214, 8.869, -9.342], [4.149, 5.919, -7.288], [8.306, 5.907, -7.281], [4.164, 11.867, -7.234], [0.01, 11.88, -7.226], [6.238, 1.401, -7.303], [2.099, 1.396, -7.298], [6.226, 7.268, -7.271], [2.066, 7.266, -7.259], [0.0, 10.478, -5.193], [6.231, 8.88, -5.193], [0.0, 4.557, -5.193], [6.231, 2.96, -5.193], [4.154, 10.478, -5.193], [2.077, 8.88, -5.193], [4.154, 4.557, -5.193], [2.077, 2.96, -5.193], [0.0, 0.0, -3.116], [6.231, 7.283, -3.116], [0.0, 5.92, -3.116], [6.231, 1.363, -3.116], [4.154, 0.0, -3.116], [2.077, 7.283, -3.116], [4.154, 5.92, -3.116], [2.077, 1.363, -3.116], [0.0, 10.478, -1.038], [6.231, 8.88, -1.038], [0.0, 4.557, -1.038], [6.231, 2.96, -1.038], [4.154, 10.478, -1.038], [2.077, 8.88, -1.038], [4.154, 4.557, -1.038], [2.077, 2.96, -1.038], [0.0, 0.0, 1.038], [6.231, 7.283, 1.038], [0.0, 5.92, 1.038], [6.231, 1.363, 1.038], [4.154, 0.0, 1.038], [2.077, 7.283, 1.038], [4.154, 5.92, 1.038], [2.077, 1.363, 1.038], [0.0, 10.478, 3.116], [6.231, 8.88, 3.116], [0.0, 4.557, 3.116], [6.231, 2.96, 3.116], [4.154, 10.478, 3.116], [2.077, 8.88, 3.116], [4.154, 4.557, 3.116], [2.077, 2.96, 3.116], [0.0, 0.0, 5.193], [6.231, 7.283, 5.193], [0.0, 5.92, 5.193], [6.231, 1.363, 5.193], [4.154, 0.0, 5.193], [2.077, 7.283, 5.193], [4.154, 5.92, 5.193], [2.077, 1.363, 5.193], [4.112, 10.397, 7.158], [8.247, 10.446, 7.225], [4.23, 4.529, 7.284], [0.048, 4.661, 7.355], [2.072, 3.041, 7.236], [2.022, 8.859, 7.282], [6.346, 2.986, 7.272], [6.222, 8.835, 7.29], [3.847, 11.915, 9.017], [8.1, 11.74, 9.313], [4.312, 5.903, 9.346], [1.773, 1.368, 9.235], [5.955, 1.346, 9.351], [2.292, 7.334, 9.386], [6.373, 7.327, 9.409], [0.167, 6.0, 9.52], [4.263, 11.109, 11.314], [0.648, 10.268, 11.269], [6.636, 11.663, 11.468], [6.748, 8.726, 11.633], [5.442, 2.4, 11.698], [3.122, 8.288, 11.711], [4.286, 5.268, 11.828], [1.693, 1.818, 11.794], [0.135, 5.139, 11.909], [6.301, 4.523, 13.18], [2.271, 6.027, 13.185], [3.371, 3.43, 13.231], [5.28, 7.112, 13.235], [3.947, 0.651, 13.262], [4.786, 9.86, 13.259], [0.943, 8.667, 13.249], [7.588, 1.938, 13.318], [0.274, 11.332, 13.38], [7.882, 6.564, 14.184], [0.741, 3.966, 14.197], [6.25, 11.79, 14.534], [7.04, 9.188, 14.625], [2.506, 10.599, 14.59], [1.697, 1.364, 14.607], [3.259, 8.023, 14.717], [5.352, 2.565, 14.795], [4.292, 5.315, 14.837], [6.817, 4.665, 15.973], [1.804, 5.847, 15.956], [5.756, 7.26, 16.053], [1.013, 8.525, 16.042], [4.814, 9.87, 16.067], [2.96, 3.272, 16.088], [7.661, 1.999, 16.073], [3.942, 0.66, 16.105], [0.184, 11.199, 16.117], [7.106, 9.288, 17.573], [3.408, 7.823, 17.464], [7.971, 6.632, 17.371], [6.198, 11.867, 17.532], [2.5, 10.442, 17.45], [5.29, 2.645, 17.61], [1.637, 1.207, 17.483], [4.331, 5.234, 17.566], [0.676, 3.867, 17.344], [1.109, 8.521, 18.894], [5.779, 7.218, 18.88], [1.903, 5.854, 18.836], [0.277, 11.191, 18.964], [4.778, 9.836, 18.897], [7.693, 1.994, 18.919], [3.824, 0.62, 18.956], [6.752, 4.618, 18.877], [2.846, 3.223, 18.932], [7.14, 9.244, 20.327], [3.44, 7.776, 20.183], [8.029, 6.62, 20.375], [6.199, 11.839, 20.232], [2.535, 10.417, 20.374], [5.267, 2.6, 20.285], [1.542, 1.304, 20.474], [4.326, 5.189, 20.23], [0.62, 3.995, 20.394]]}}, {"contact_face": "(111)", "contact_strains_percent": [-2.0, -4.4], "area_angstrom2": 49.2, "formula": "As26Ga14In12Nb18Rh23", "electron_barrier_eV": -0.01, "hole_barrier_eV": 0.52, "interface_energy_J_per_m2": 0.48, "rough_electron_barriers_at_the_semiconductors_upper_and_lower_faces_from_the_field_in_its_middle_eV": [0.13, -0.14], "k_mesh": [4, 4, 1], "largest_force_eV_per_angstrom": 0.088, "relaxation_settled": true, "thickest_mixed_layer_angstrom": 0.9, "contact_atoms": 41, "contact_atoms_over_3.6_angstrom_from_the_semiconductors": 21, "structure_from_the_learned_potential": {"lattice_angstrom": [[4.154, 5.92, 0.0], [-4.154, 5.92, 0.0], [0.691, -2.387, 38.712]], "species": ["Nb", "Nb", "Nb", "Rh", "Rh", "Rh", "Nb", "Nb", "Nb", "Rh", "Rh", "Rh", "As", "Ga", "As", "Ga", "Rh", "As", "In", "As", "In", "Ga", "Ga", "As", "As", "As", "In", "As", "In", "Ga", "As", "Ga", "As", "As", "In", "As", "In", "Ga", "As", "Ga", "As", "As", "In", "As", "In", "Ga", "As", "Ga", "As", "As", "As", "In", "In", "Ga", "Ga", "As", "As", "As", "As", "In", "In", "As", "Rh", "Ga", "Ga", "As", "Rh", "Rh", "Rh", "Nb", "Nb", "Nb", "Rh", "Rh", "Rh", "Nb", "Nb", "Nb", "Rh", "Rh", "Rh", "Nb", "Nb", "Nb", "Rh", "Rh", "Rh", "Nb", "Nb", "Nb", "Rh", "Rh", "Rh"], "cartesian_positions_angstrom": [[3.157, 6.654, -15.58], [-1.018, 5.086, -15.559], [-1.038, 8.332, -15.503], [1.785, 8.698, -14.828], [1.736, 4.717, -14.774], [-2.838, 6.65, -14.436], [0.069, 3.031, -13.689], [0.179, 6.784, -13.523], [-0.049, 10.177, -13.448], [2.934, 6.656, -12.986], [-1.716, 4.739, -12.836], [-1.828, 8.538, -12.591], [1.559, 8.493, -11.972], [1.424, 4.883, -11.963], [-1.117, 6.497, -11.226], [-3.721, 6.228, -11.174], [-0.188, 2.815, -11.151], [0.097, 4.8, -9.525], [-2.031, 8.754, -9.624], [-0.012, 10.528, -9.291], [2.076, 8.979, -9.223], [0.018, 11.846, -7.237], [-0.023, 5.934, -7.229], [-2.074, 7.327, -7.355], [2.082, 7.268, -7.265], [0.0, 10.478, -5.193], [-2.077, 8.88, -5.193], [0.0, 4.557, -5.193], [-2.077, 2.96, -5.193], [-4.154, 5.92, -3.116], [-2.077, 7.283, -3.116], [0.0, 5.92, -3.116], [2.077, 7.283, -3.116], [0.0, 10.478, -1.038], [-2.077, 8.88, -1.038], [0.0, 4.557, -1.038], [-2.077, 2.96, -1.038], [-4.154, 5.92, 1.038], [-2.077, 7.283, 1.038], [0.0, 5.92, 1.038], [2.077, 7.283, 1.038], [0.0, 10.478, 3.116], [-2.077, 8.88, 3.116], [0.0, 4.557, 3.116], [-2.077, 2.96, 3.116], [-4.154, 5.92, 5.193], [-2.077, 7.283, 5.193], [0.0, 5.92, 5.193], [2.077, 7.283, 5.193], [0.009, 4.523, 7.204], [-0.013, 10.461, 7.262], [2.069, 8.873, 7.28], [-2.073, 8.835, 7.34], [0.031, 5.908, 9.21], [-0.03, 11.802, 9.336], [2.076, 7.297, 9.384], [-2.069, 7.217, 9.46], [0.198, 4.387, 11.118], [-0.14, 10.452, 11.434], [2.062, 9.026, 11.379], [-2.208, 8.367, 11.861], [0.211, 6.143, 12.779], [-0.034, 0.463, 13.139], [-1.923, 6.025, 13.868], [-1.232, 10.256, 13.926], [-1.346, 2.482, 13.939], [-2.663, 8.321, 14.618], [1.609, 6.352, 14.772], [1.078, 10.134, 15.102], [-0.175, 4.387, 15.362], [-0.262, 7.987, 15.589], [-0.126, 0.561, 15.752], [2.557, 4.291, 16.485], [-1.778, 6.199, 16.626], [2.348, 8.287, 16.691], [0.874, 6.179, 17.497], [0.858, 2.431, 17.502], [0.789, 10.21, 17.747], [-0.739, 8.144, 18.384], [3.386, 6.346, 18.484], [-0.751, 4.308, 18.414], [-2.398, 6.175, 19.466], [1.831, 4.255, 19.227], [1.745, 8.368, 19.484], [-0.018, 10.214, 20.504], [0.259, 2.399, 20.304], [0.279, 6.2, 20.281], [-1.389, 7.965, 21.192], [2.737, 6.544, 21.195], [-1.445, 4.322, 21.326], [-3.127, 6.33, 22.345], [1.462, 4.309, 22.018], [1.044, 8.172, 22.413]]}, "structure_relaxed_in_r2scan": {"lattice_angstrom": [[4.154, 5.92, 0.0], [-4.154, 5.92, 0.0], [0.725, -2.243, 38.728]], "species": ["Nb", "Nb", "Nb", "Rh", "Rh", "Rh", "Nb", "Nb", "Nb", "Rh", "Rh", "Rh", "As", "Ga", "As", "Ga", "Rh", "As", "In", "As", "In", "Ga", "Ga", "As", "As", "As", "In", "As", "In", "Ga", "As", "Ga", "As", "As", "In", "As", "In", "Ga", "As", "Ga", "As", "As", "In", "As", "In", "Ga", "As", "Ga", "As", "As", "As", "In", "In", "Ga", "Ga", "As", "As", "As", "As", "In", "In", "As", "Rh", "Ga", "Ga", "As", "Rh", "Rh", "Rh", "Nb", "Nb", "Nb", "Rh", "Rh", "Rh", "Nb", "Nb", "Nb", "Rh", "Rh", "Rh", "Nb", "Nb", "Nb", "Rh", "Rh", "Rh", "Nb", "Nb", "Nb", "Rh", "Rh", "Rh"], "cartesian_positions_angstrom": [[3.194, 6.608, -15.58], [-0.977, 5.004, -15.572], [-0.996, 8.312, -15.482], [1.762, 8.642, -14.776], [1.74, 4.674, -14.788], [-2.776, 6.628, -14.474], [0.093, 2.92, -13.7], [0.163, 6.729, -13.54], [-0.038, 10.173, -13.375], [2.92, 6.601, -12.989], [-1.638, 4.725, -12.9], [-1.786, 8.477, -12.588], [1.592, 8.512, -11.996], [1.38, 4.812, -12.052], [-1.068, 6.414, -11.164], [-3.654, 6.267, -11.186], [-0.163, 2.839, -11.144], [0.066, 4.778, -9.42], [-2.014, 8.782, -9.653], [-0.002, 10.54, -9.305], [2.107, 8.986, -9.187], [0.006, 11.847, -7.243], [-0.065, 5.955, -7.204], [-2.098, 7.357, -7.362], [2.059, 7.253, -7.243], [0.0, 10.478, -5.193], [-2.077, 8.88, -5.193], [0.0, 4.557, -5.193], [-2.077, 2.96, -5.193], [-4.154, 5.92, -3.116], [-2.077, 7.283, -3.116], [0.0, 5.92, -3.116], [2.077, 7.283, -3.116], [0.0, 10.478, -1.038], [-2.077, 8.88, -1.038], [0.0, 4.557, -1.038], [-2.077, 2.96, -1.038], [-4.154, 5.92, 1.038], [-2.077, 7.283, 1.038], [0.0, 5.92, 1.038], [2.077, 7.283, 1.038], [0.0, 10.478, 3.116], [-2.077, 8.88, 3.116], [0.0, 4.557, 3.116], [-2.077, 2.96, 3.116], [-4.154, 5.92, 5.193], [-2.077, 7.283, 5.193], [0.0, 5.92, 5.193], [2.077, 7.283, 5.193], [0.01, 4.514, 7.188], [-0.023, 10.462, 7.251], [2.062, 8.876, 7.273], [-2.075, 8.816, 7.349], [0.017, 5.876, 9.21], [-0.026, 11.797, 9.33], [2.063, 7.266, 9.336], [-2.066, 7.209, 9.459], [0.1, 4.33, 11.091], [-0.16, 10.466, 11.444], [1.972, 8.901, 11.39], [-2.271, 8.371, 11.863], [0.208, 6.061, 12.783], [-0.066, 0.486, 13.096], [-1.946, 6.04, 13.832], [-1.226, 10.257, 13.914], [-1.463, 2.428, 13.938], [-2.646, 8.299, 14.615], [1.578, 6.294, 14.845], [1.082, 10.154, 15.116], [-0.253, 4.275, 15.372], [-0.241, 8.012, 15.53], [-0.146, 0.632, 15.788], [2.585, 4.254, 16.47], [-1.744, 6.179, 16.603], [2.179, 8.283, 16.863], [0.882, 5.983, 17.45], [0.836, 2.395, 17.489], [0.77, 10.392, 17.773], [-0.559, 8.147, 18.217], [3.231, 6.39, 18.631], [-0.77, 4.303, 18.462], [-2.342, 6.312, 19.435], [1.906, 4.094, 19.234], [1.738, 8.509, 19.563], [0.053, 10.354, 20.553], [0.261, 2.454, 20.392], [0.433, 6.238, 20.181], [-1.261, 8.035, 21.144], [2.793, 6.616, 21.28], [-1.355, 4.466, 21.351], [-3.006, 6.446, 22.344], [1.517, 4.384, 22.037], [1.13, 8.272, 22.461]]}}], "notes_on_the_results": {"notes": ["at electron barriers under 0.17 eV the Fermi level is inside r²SCAN's own conduction band, whose electrons may hold the barrier up", "the search could add or remove atoms at the chemical potentials given, as if from a reservoir, and the interface energy includes what that gained; had the two crystals been their only source, with pure elements left over or the alloy's proportions shifted, the same cells would give 1.03 J/m², or less if those elements reacted in turn", "the calculated gap is 0.2 to 0.4 eV narrower than the measured one"]}, "run_times": ["structure search with the learned potential PET-MAD, 5 runs (93 to 200 atoms): 530 to 1,395 s each on 16 vCPUs (AMD EPYC).", "r²SCAN relaxation in our DFT code, 2 runs (187 to 200 atoms): 339 to 409 s each on 60 vCPUs (AMD EPYC).", "r²SCAN single point in our DFT code (200 atoms): 556 s on 60 vCPUs (AMD EPYC).", "r²SCAN relaxation in our DFT code, 2 runs (93 to 98 atoms): 118 to 342 s each on 16 vCPUs (Intel Xeon).", "r²SCAN single point in our DFT code, 2 runs (93 to 98 atoms): 126 to 162 s each on 16 vCPUs (Intel Xeon).", "r²SCAN single point in our DFT code (187 atoms): 151 s on 60 vCPUs (AMD EPYC)."]}